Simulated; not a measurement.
{"formula": "LiCu2P2", "space_group": "I4/mmm", "property": "orbital make-up of the electronic states", "method": {"name": "r²SCAN, with Löwdin's projections of the states", "program": "our DFT code", "known_error": "In our tests on 61 crystals, our DFT code and VASP agreed within 0.05 eV on a centre and 1 point on a share nine times in ten, but another choice of orbitals often changes a share by 10 to 60% of itself, and typically moves a centre by 0.1 eV, or by 0.3 for an early metal's d and 0.7 for a metal's p."}, "notes": ["Our DFT code projects the states on free atoms' orbitals, made orthogonal by Löwdin's method, and our own script averages over energy, so counts and shares are approximate.", "A shell's centre is the mean energy of the middle 80% of its filled states, over all its element's atoms, and its marks are the means around their 10% and 90% points. Its count includes its share of the bonds, so a formally empty shell has one too.", "Energies are from the Fermi level, and states are counted down to −12 eV, or −17 for P 3p. A shell may have gaps between its marks, so its centre is a mean and needn't be a level. Weight in a distant band can pull a mark far out, and the centre too.", "Densities of states are of both spins, and are converged to about 5%, except beside narrow peaks and in dips. Those at the Fermi level are averaged over about 0.1 eV, so beside a steep edge they take in its tail.", "The rest of the states lies in shells that aren't named, such as most elements' outer s, or in no orbital, as between the atoms. Most metals' empty p shells aren't projected on, so their neighbours' counts and shares take in part of that weight."], "values": {"filled_shells": {"Cu 3d": {"electrons_per_atom": 9.7, "centre_eV": -3.71, "lower_mark_eV": -5.2, "upper_mark_eV": -2.2}, "P 3p": {"electrons_per_atom": 4.1, "centre_eV": -4.53, "lower_mark_eV": -7.9, "upper_mark_eV": -1.1}}, "states_at_the_fermi_level_per_eV_per_atom": 0.18, "mean_states_per_eV_per_atom_in_ranges_from_the_fermi_level": {"−1.5 to 0 eV": 0.33, "−0.3 to 0 eV": 0.2, "0 to 0.3 eV": 0.18, "0 to 1.5 eV": 0.15}, "shares_at_the_fermi_level_percent": {"P 3p": 61, "Cu 3d": 24, "the rest": 15}, "states_at_the_fermi_level_per_eV_per_atom_of_its_element": {"Cu 3d": 0.11, "P 3p": 0.28}}, "structure": {"cell": {"a": 3.859, "c": 9.491}, "sites": [["Li", "2a", 0, 0, 0], ["Cu", "4d", 0, 0.5, 0.25], ["P", "4e", 0, 0, 0.3871]], "relaxed_in": "r²SCAN", "starting_structure": "a measured one from the Crystallography Open Database"}, "ground_state": {"method": "r²SCAN", "program": "our DFT code", "energy_above_hull_meV_per_atom": 0, "magnetic_order": "none"}, "notes_on_the_results": {"notes": ["Within 1.5 eV of the Fermi level the density of states, per eV and atom and averaged over about 0.1 eV, is highest (0.49) at the lower end of that range. Within 1.5 eV of the Fermi level it is lowest (0.11) at +0.95 eV."]}, "run_times": {"this_property": ["Our DFT code, r²SCAN single point with density of states (5 atoms, 10×10×10 k-mesh, 18×18×18 k-mesh for the density of states): 26 s on 4 vCPUs (AMD EPYC)."]}}